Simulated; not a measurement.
{"formula": "Sr2LaNbO6", "space_group": "C2/m", "property": "refractive index and optical absorption", "method": {"name": "r²SCAN by independent particles, moved to HSE06's gap, without excitons, local fields, phonons or spin–orbit coupling", "program": "dft", "known_error": "In our tests on 54 crystals with direct gaps over 1.2 eV, it missed the refractive index measured below the gap by 3% on average, while Abbe numbers were about a quarter too high, and absorption near the edge was often only half the measured."}, "notes": ["r²SCAN misplaces the f levels of La, so the transitions from or to them are unreliable.", "The onsets share the error of HSE06's gap. In our tests on 35 oxides of early transition metals to which it gave over 4 eV, HSE06's gap was always wider than the measured one, mostly an edge of absorption, by 1.0 eV on average.", "Coordinates of k are in the reciprocal axes of the conventional cell.", "The remaining notes are on the crystal's structure and ground state.", "In a wide-gap oxide of Ti, V, Nb, Ta, Mo or W, the gap in r²SCAN is typically 0 to 15% below the measured edge of absorption, by our tests."], "values": {"refractive_index_at_long_wavelengths": 2.02, "electronic_permittivity": 4.07, "refractive_index_at_589_nm": 2.06, "refractive_index_at_589_nm_by_polarisation": {"along b": 2.05, "at 14° from a": 2.06, "at 48° from c": 2.08}, "birefringence_at_long_wavelengths": 0.029, "birefringence_at_589_nm": 0.033, "abbe_number": 31, "onset_of_direct_absorption_at_1_per_μm_eV": 5.06, "onset_above_band_gap_eV": 0.39, "onset_of_direct_absorption_at_10_per_μm_eV": 5.32, "direct_absorption_at_589_nm_per_μm": 0, "efficiency_of_an_ideal_solar_cell_0.5_μm_thick_by_direct_absorption_percent": 0.0}, "structure": {"cell": {"a": 10.197, "b": 5.969, "c": 6.018, "beta": 124}, "sites": [["Sr", "4i", 0.2455, 0, 0.7239], ["La", "2a", 0, 0, 0], ["Nb", "2d", 0, 0.5, 0.5], ["O", "4i", 0.2779, 0, 0.1696], ["O", "8j", 0.0631, 0.266, 0.3391]], "relaxed_in": "r²SCAN", "starting_structure": "a calculated one from the Alexandria database"}, "ground_state": {"method": "r²SCAN", "program": "dft", "energy_above_hull_meV_per_atom": 32, "magnetic_order": "none"}, "notes_on_the_results": {"notes": ["Every transition is moved up by 1.00 eV, which makes the least direct gap 4.90 eV, as in HSE06. The band gap in HSE06 is 4.66 eV, and without phonons nothing is absorbed between the two.", "The transition across r²SCAN's least direct gap, at the zone-boundary point k = (1, 0, 0), is weak: its Kane energy 2|p|²/m is 0.03 eV, as a mean over polarisations. That is summed over the 2 transitions within about 0.03 eV of the lowest. The first transition at that point whose mean Kane energy is 1 eV or more lies 1.16 eV higher.", "The polarisations' onsets lie close together: their spread, from where one reaches 1 per μm to where all do, is 0.06 eV.", "Up to 12 eV, the mean ε₂, smoothed by 0.1 eV, has peaks of 6.8 at 6.1 eV, 4.3 at 7.6 eV and 5.4 at 9.4 eV.", "The remaining notes are on the crystal's structure and ground state.", "Another structure of this formula, one built by analogy with a form of Sr₂YNbO₆, in space group P2_1/c, lies 16 meV per atom below the crystal."]}, "run_times": {"this_property": ["HSE06 single point with band energies (10 atoms, 36 k-points, bands at 5 k-points): 17 s on 16 vCPUs (Intel Xeon).", "r²SCAN single point with independent-particle optics (10 atoms, 5×5×5 k-mesh, 100 bands, k·p interpolation between the k-points): 2.1 min on 4 vCPUs (Intel Xeon).", "r²SCAN single point with independent-particle optics (10 atoms, 5×5×5 k-mesh, 1 k-point for the optics, 46 empty bands): 40 s on 4 vCPUs (Intel Xeon).", "Together these used 16 vCPU-minutes."]}}